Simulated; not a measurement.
{"formula": "Ag2InGaTe4", "space_group": "I-4", "property": "point defect", "of": {"defect": "Ag on In's site"}, "method": {"name": "r²SCAN+rVV10 supercell at one k-point, searched from several starting structures in PBEsol, corrected for its size, and set against HSE06's band edges", "program": "VASP 6.6.1, with our DFT code for the band edges and the permittivity, and pydefect 0.10.1 for the correction", "known_error": "This sort of defect wasn't checked systematically, but donors' levels deeper than 0.1 eV were 0.4 eV from measured ones on average, and anion vacancies' 0.6 eV; formation energies were 0.5 eV off for Schottky and Frenkel pairs, nearly all in halides, and a like calculation of neutral oxygen vacancies was 0.8 eV off."}, "notes": ["Charges from +2 to −4 were calculated, in a supercell of 48 atoms whose images lie 11.9 Å apart. There, at one mean-value k-point, away from Γ, VASP relaxed 22 defect structures with PBEsol, and then, with r²SCAN+rVV10, the best at each charge that the defect held. A relaxation stops, often at its first step in the second functional, once it is predicted to gain under 4 meV more in the first or 8 meV in the second, and that gain is counted. One that runs out of steps may have up to 50 meV left. The size correction (after Kumagai and Oba) uses a static permittivity of 11.9 to 12.5 by axis.", "Each charge's spin was chosen at a k-point that splits degenerate levels, and in PBEsol unless another came close there, so a higher one may be the true one. Only the nearest neighbours are listed, so longer bonds may be left out.", "The remaining notes are on the crystal's structure and ground state.", "r²SCAN+rVV10 puts Cu's and Ag's filled d levels too high, so such a compound's gap is typically 0.6 to 1.1 eV too narrow, and can close.", "With spin–orbit coupling a gap in r²SCAN+rVV10 is usually too narrow, so it needn't be nearer the real one than the gap without."], "caution": "Some of these results are doubtful; see the notes after them.", "structure": {"cell": {"a": 6.398, "c": 12.418}, "sites": [["Ag", "2a", 0, 0, 0], ["Ag", "2c", 0, 0.5, 0.25], ["In", "2b", 0, 0, 0.5], ["Ga", "2d", 0, 0.5, 0.75], ["Te", "8g", 0.2373, 0.2573, 0.8697]], "relaxed_in": "r²SCAN+rVV10", "starting_structure": "a calculated one from the Materials Project"}, "values": {"host_band_gap_eV": 1.13, "stable_charges": [0, -1, -2], "further_charges_may_be_stable": true, "transition_levels": [{"charges": "0/-1", "above_valence_band_eV": null, "below_conduction_band_eV": null}, {"charges": "-1/-2", "above_valence_band_eV": 0.46, "below_conduction_band_eV": 0.67}], "formation_energy_with_fermi_level_at_valence_band_top_eV": {"0": 1.27, "-1": 1.37, "-2": 1.83}, "formation_energy_with_fermi_level_in_mid_gap_eV": 0.7, "growth_for_these_energies": {"favours_the_defect": "most", "chemical_potentials_from_elements_at_0_K_eV": {"Ag": -0.12, "In": -1.18}, "in_equilibrium_with": ["elemental Te", "solid AgInTe₂ from the Materials Project", "solid Ag₂Te from the Materials Project"]}, "opposite_growth": {"chemical_potentials_from_elements_at_0_K_eV": {"Ag": 0.0, "In": -0.56}, "in_equilibrium_with": ["solid AgGaTe₂ from the Materials Project", "solid AgInTe₂ from the Materials Project", "solid GaTe from the Materials Project"], "adds_to_formation_energy_eV": 0.5}, "unpaired_electrons": {"0": null, "-1": 1, "-2": 0}}, "ground_state": {"method": "r²SCAN+rVV10", "program": "our DFT code", "energy_above_hull_meV_per_atom": 2, "magnetic_order": "none"}, "notes_on_the_results": {"notes": ["Aligned by the mean electrostatic potential, HSE06's valence-band top lies 0.27 eV below r²SCAN+rVV10's, and its conduction-band bottom 0.20 eV above r²SCAN+rVV10's, whose gap is 0.67 eV with the supercell's settings. These values leave out spin–orbit coupling, which narrows the ground state's gap by 0.19 eV. Unless it is said below, a deep level stays put while those edges move, so its depth changes by that edge's shift.", "At a charge of 0 and −1 the hole has a wide orbital made of the band's own states, so that hole's energy is counted from the valence-band top, and moves with it from r²SCAN to HSE06. It isn't clear whether one of its orbitals shifts with a band edge from r²SCAN to HSE06, which leaves its donor level and its acceptor level unsettled.", "At a charge of −2, it has 4 Te at 2.75 Å, where In had 4 Te at 2.80 Å. At a charge of −1, with one unpaired electron and 36% of the atoms' spin on two Te and one Ag, it has 4 Te at 2.75 Å, where In had 4 Te at 2.80 Å. At a charge of 0, it has 4 Te at 2.74 Å, where In had 4 Te at 2.80 Å.", "These energies put the crystal 2 meV per atom above its competing phases of other formulas, which is within the functional's error, so it is taken as level with them, which narrows the chemical potentials' range or fixes them.", "The following capture's numbers are only for information, and aren't settled, since a carrier has a wide orbital, which so small a cell confines. At a charge of −1 the defect can capture an electron from the conduction-band bottom, which frees 0.67 eV. The atoms then move, by 1.4 amu^½ Å in mass-weighted distance, and give 0.05 eV to phonons, so the emission peaks at 0.62 eV. Of that relaxation, 0.03 eV is the correction for the cell's size, mostly for the ions' polarisation beyond it. The motion and its forces are only those within the cell. They relax too little within the cell for the phonons' energy to be told from noise, but by a classical estimate the band is 0.13 eV wide at half its height at 300 K. As it came, that energy is 19 meV, for a Huang–Rhys factor of 3.0, which is only for information. The two states' parabolas cross 1.7 eV up, which is the classical barrier to capture without light. Any error in HSE06's gap passes into these energies.", "Where Ag has a partly filled d or f shell, its levels are less sure, since r²SCAN misplaces such a shell. The spin isn't settled, since with two unpaired electrons the charge of 0 lies only about 0.03 eV higher than with none.", "These numbers aren't settled, and are only for information. Counted from the valence-band top, the runs put the level (0/−1) at 0.10 eV.", "With the Fermi level at the valence-band top, the formation energy is 1.82 eV at a charge of +2 and 1.43 eV at +1. By these runs those charges are never stable, and in a larger cell the defect may not keep them.", "With the Fermi level less than 0.22 eV below the conduction-band bottom its energy is below zero, so it would form until it had pushed the Fermi level back."]}, "run_times": {"this_property": ["Our DFT code, r²SCAN single point, 2 runs (8 atoms): 10 s (36 k-points) and 18 s (144 k-points) on 4 vCPUs (AMD EPYC).", "Our DFT code, r²SCAN single point with band energies, 3 runs (8 atoms): from 9 s (75 k-points, bands at 4 k-points) to 27 s (5×5×5 k-mesh, bands at 80 k-points) on 4 vCPUs (AMD EPYC), summing to 49 s.", "Our DFT code, HSE06 single point, 2 runs (8 atoms, 75 k-points): 35 to 38 s each on 16 vCPUs (AMD EPYC).", "Our DFT code, r²SCAN DFPT Γ-point phonons, permittivity and Born charges with their ground state (8 atoms, 144 k-points, further k-points of its own for the field's response): 1.9 min on 16 vCPUs (AMD EPYC).", "pydefect, finite-size charge corrections, 26 runs: 2 to 3 s each on 4 vCPUs (AMD EPYC), summing to 66 s.", "Its runs, timed or not, include those on the perfect crystal, and any on an element, but not those behind its hull of competing phases."]}}